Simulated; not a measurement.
{"series": "Core levels of the products of the adsorption of the compounds MF3 on fluorinated wurtzite ZnO(10-10), with 11.9 F per nm²", "what_changes": "the central atom M", "about": "These values are gathered from the members' own records, and the series may have further members that aren't given here. A pair of members is compared in the methods that have both. The methods disagree on it if two put it in opposite orders, each by more than any stated margin, and it's otherwise too close to tell if one is within that margin. Signs are counted likewise. A percentage is null where the mean size is within the margin. Agreement between methods doesn't show that they're right.", "quantities": [{"quantity": "F 1s binding energy from the clean face's vacuum level, in eV", "methods_and_checks": ["Plane-wave PAW DFT in VASP 6.6.1, as the difference of total energies with and without a core hole, corrected on a surface for the hole's periodic images. Each functional takes the same structure, which r²SCAN+rVV10 in our DFT code relaxed, mostly from a learned potential's proposal. Each element's binding energies are tied to one measured line, so the functionals' agreement on their size shows little, and it's their changes between members that test them. The runs have a frozen core, and on our test molecules r²SCAN's 2p shifts of Al, Si, P and S were on average 6 to 7% larger than all-electron PySCF's, by up to 0.6 eV, and some metals' were off by as large a share or more. A small shift whose initial- and final-state parts nearly cancel can be off by a larger one. A member with unlike atoms of an element gives the sort that its note names. Unless the quantity names an element, that atom can be of another element from one member to the next, as the one that binds comes first. Outside metals each face has its own zero, its vacuum level, so a change of binding energy between faces includes that of their potentials, and spectra wouldn't show it as it stands. Members can differ in their site and coverage, and their own records have the known errors."], "members": [{"member": "NF3", "note": "1s of F, bonded to 2 Zn of the surface; its sort is unchecked against measurements", "r²SCAN": 691.41, "HSE06": 691.49, "PBEsol": 691.18}, {"member": "ClF3", "note": "1s of F, bonded to 2 Zn of the surface; its sort is unchecked against measurements", "r²SCAN": 691.28, "HSE06": 691.29, "PBEsol": 691.17}], "agreement": {"margin": 0.1, "all methods": {"on_each_member's_sign": {"agree": 2, "disagree": 0}, "on_each_pair's_order": {"agree": 0, "disagree": 0, "too_close_to_tell": 1}}, "HSE06 against r²SCAN": {"on_each_member's_sign": {"agree": 2, "disagree": 0}, "on_each_pair's_order": {"agree": 1, "disagree": 0}, "mean_difference": 0.045, "mean_absolute_difference_as_percent_of_the_mean_size": 0.0, "mean_absolute_difference_in_changes_between_members_as_percent_of_their_mean_size": 53.8}, "PBEsol against r²SCAN": {"on_each_member's_sign": {"agree": 2, "disagree": 0}, "on_each_pair's_order": {"agree": 0, "disagree": 0, "too_close_to_tell": 1}, "mean_difference": -0.17, "mean_absolute_difference_as_percent_of_the_mean_size": 0.0, "mean_absolute_difference_in_changes_between_members_as_percent_of_their_mean_size": 92.3}}}, {"quantity": "shift from the substrate's own line, of a surface atom that the species has changed, in eV", "methods_and_checks": ["Plane-wave PAW DFT in VASP 6.6.1, as the difference of total energies with and without a core hole, corrected on a surface for the hole's periodic images. Each functional takes the same structure, which r²SCAN+rVV10 in our DFT code relaxed, mostly from a learned potential's proposal. Each element's binding energies are tied to one measured line, so the functionals' agreement on their size shows little, and it's their changes between members that test them. The runs have a frozen core, and on our test molecules r²SCAN's 2p shifts of Al, Si, P and S were on average 6 to 7% larger than all-electron PySCF's, by up to 0.6 eV, and some metals' were off by as large a share or more. A small shift whose initial- and final-state parts nearly cancel can be off by a larger one. A member with unlike atoms of an element gives the sort that its note names. Unless the quantity names an element, that atom can be of another element from one member to the next, as the one that binds comes first. Outside metals each face has its own zero, its vacuum level, so a change of binding energy between faces includes that of their potentials, and spectra wouldn't show it as it stands. Members can differ in their site and coverage, and their own records have the known errors."], "members": [{"member": "NF3", "note": "2p3/2 of surface Zn bonded to O and 2 F, and to 2 F of the species; its sort is unchecked against measurements", "r²SCAN": 0.86, "HSE06": 0.93, "PBEsol": 0.71}, {"member": "ClF3", "note": "2p3/2 of surface Zn bonded to 2 F and O, and to F of the species; its sort is unchecked against measurements", "r²SCAN": 0.69, "HSE06": 0.7, "PBEsol": 0.65}], "agreement": {"margin": 0.1, "all methods": {"on_each_member's_sign": {"agree": 2, "disagree": 0}, "on_each_pair's_order": {"agree": 0, "disagree": 0, "too_close_to_tell": 1}}, "HSE06 against r²SCAN": {"on_each_member's_sign": {"agree": 2, "disagree": 0}, "on_each_pair's_order": {"agree": 1, "disagree": 0}, "mean_difference": 0.04, "mean_absolute_difference_as_percent_of_the_mean_size": 5.2, "mean_absolute_difference_in_changes_between_members_as_percent_of_their_mean_size": 35.3}, "PBEsol against r²SCAN": {"on_each_member's_sign": {"agree": 2, "disagree": 0}, "on_each_pair's_order": {"agree": 0, "disagree": 0, "too_close_to_tell": 1}, "mean_difference": -0.095, "mean_absolute_difference_as_percent_of_the_mean_size": 12.3, "mean_absolute_difference_in_changes_between_members_as_percent_of_their_mean_size": 64.7}}}]}